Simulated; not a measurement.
{"formula": "NiPt6Al", "space_group": "Fmmm", "property": "magnetocrystalline anisotropy and orbital moments", "method": {"name": "r²SCAN with spin–orbit coupling, in the projected form, by second variation, summed by tetrahedra", "program": "dft", "known_error": "On 20 ferromagnetic metals in our tests, given their measured structures and orders, it had the measured easy direction for 16 and the anisotropy constant within a factor of two for 10, but another order can reverse its sign. r²SCAN has no unique form for spins that can tilt. On 60 random magnets with small cells, in the DFT code but with smearing, older PAW data and coarser k-meshes, the spin–orbit part in its multicollinear form, which we trust less, differed from the projected form's by a median of 21%, and had the other sign for 6. In the projected form, second variation came within 10% of self-consistent runs for 56 of the 58 of those that had both."}, "notes": ["The anisotropy field is 2K/M, the magnetic hardness is √(K/μ₀M²), and the bound on the energy product is for a coercivity as large as that field.", "With so heavy an element, second variation can be a third off a self-consistent result.", "The anisotropy is for 0 K, and includes the dipolar energy. We haven't tested the orbital moments against measurements.", "An element's sites are numbered as they come in the structure.", "The remaining notes are on the crystal's structure and ground state.", "r²SCAN can give a metal moments that are too large, or that the real one lacks, and can choose the wrong order."], "structure": {"cell": {"a": 5.467, "b": 7.403, "c": 11.527}, "sites": [["Ni", "4a", 0, 0, 0], ["Pt", "8i", 0, 0, 0.2471], ["Pt", "16j", 0.25, 0.25, 0.1173], ["Al", "4b", 0, 0, 0.5]], "relaxed_in": "r²SCAN", "starting_structure": "a calculated one from the Alexandria database"}, "values": {"anisotropy_constant_MJ_per_m3": 5.21, "anisotropy_energy_meV_per_magnetic_atom": 3.8, "easy_axis": "c", "hard_axis": "a", "direction_is_clear_of_the_k_point_error": true, "anisotropy_field_T": 65, "magnetic_hardness_parameter": 12.71, "bound_on_the_energy_product_kJ_per_m3": 8, "spin_magnetisation_T": 0.2, "orbital_moments_μB": {"spins along c": {"Ni": 0.002, "Pt1": 0.038, "Pt2": 0.045, "Al": -0.003}, "spins along b": {"Ni": 0.017, "Pt1": 0.052, "Pt2": 0.035, "Al": 0.0}}}, "ground_state": {"method": "r²SCAN", "program": "dft", "energy_above_hull_meV_per_atom": 75, "magnetic_order": "ferromagnetic"}, "notes_on_the_results": {"notes": ["Spin–orbit coupling is added to the collinear state by second variation. In r²SCAN the spin moments within atomic spheres are Ni 0.94, Pt1 0.20, Pt2 0.20 μB.", "The easiest direction is c. Spins along b cost 3.79 meV per magnetic atom more, and along a, the hardest, 5.93. The barrier between the first two is K = 5.21 MJ/m³, to within about 0.31 from the k-points and how they are summed.", "In meV per magnetic atom, the energy along b less that along c is made of +3.34 from spin–orbit coupling in second variation with smearing, +0.45 from removing the smearing and +0.00 from the dipolar fields between the atoms (without a sample's shape). Half the change in each element's spin–orbit energy is Ni −0.61, Pt +2.77, Al +0.00. That splits what two elements cause together equally between them, and would add up to the first part if second order were exact. Here the shares add up to +2.17, which is far from it, so they are at best a rough guide to which element causes the anisotropy.", "Orbital moments are means over a site's atoms, projected on orthogonalised (Löwdin) atomic orbitals, in second variation, and positive where parallel to the atom's spin.", "The dipolar part is summed over the spin density of the run without spin–orbit coupling. It leaves out each atom's field on itself, taking an atom to be all the points that lie nearest to it.", "In its projected form, r²SCAN sees the spin density only along the direction that is being tested, so a tilt of the spins away from that direction has no exchange field.", "The finest k-mesh has 13,824 points. The directions' energies are summed on it by tetrahedra, which have no smearing but converge more slowly with the k-mesh. The density, the spin and orbital moments and the elements' shares have a Gaussian smearing of 0.1 eV. The PAW data and the cutoff, of 627 eV, are the defaults of the DFT code."]}, "run_times": {"this_property": ["r²SCAN single point (8 atoms, 8×8×8 k-mesh, spin-polarised): 14 s on 8 vCPUs (Intel Xeon).", "NumPy and SciPy, dipolar sum over the spin density: 2 s on 8 vCPUs (Intel Xeon).", "r²SCAN single point with force-theorem magnetic anisotropy, continued from the converged state, 2 runs (8 atoms, 8×8×8 k-mesh, spin-polarised): 2.0 min (16×16×16 k-mesh for the non-self-consistent bands) and 4.8 min (24×24×24 k-mesh for the non-self-consistent bands) on 8 vCPUs (Intel Xeon).", "Together these used 57 vCPU-minutes."]}}